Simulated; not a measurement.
{"formula": "Cs2CeSc2S6", "space_group": "C2/m", "property": "orbital make-up of the electronic states", "method": {"name": "r²SCAN+rVV10, with Löwdin's projections of the states", "program": "our DFT code", "known_error": "In our tests on 61 crystals, our DFT code and VASP agreed within 0.05 eV on a centre and 1 point on a share nine times in ten, but another choice of orbitals often changes a share by 10 to 60% of itself, and typically moves a centre by 0.1 eV, or by 0.3 for an early metal's d and 0.7 for a metal's p."}, "notes": ["Our DFT code projects the states on free atoms' orbitals, made orthogonal by Löwdin's method, and our own script averages over energy, so counts and shares are approximate.", "A shell's centre is the mean energy of the middle 80% of its filled states, over all its element's atoms, and its marks are the means around their 10% and 90% points. Its count includes its share of the bonds, so a formally empty shell has one too.", "Energies are from the valence-band top, and states are counted down to −12 eV, or −17 for Cs 5p, Ce 5d, Sc 3d and S 3p. A shell may have gaps between its marks, so its centre is a mean and needn't be a level. Weight in a distant band can pull a mark far out, and the centre too.", "The shares of the highest filled and the lowest empty state are means over any states that are degenerate with them. Those within 0.3 eV can differ, since a flatter band nearby can outweigh that state.", "The rest of the states lies in shells that aren't named, such as most elements' outer s, or in no orbital, as between the atoms. Most metals' empty p shells aren't projected on, so their neighbours' counts and shares take in part of that weight.", "The empty d shell of Cs isn't projected on, so the other atoms' shares take in part of that weight.", "The d shells of Ce and Sc are wide enough to take in part of the neighbours' states, so their weight in the filled states can be too high.", "These states are calculated without spin–orbit coupling, which would split Ce 4f and Cs 5p.", "The remaining notes are on the crystal's structure and ground state.", "r²SCAN leaves the 4f electron of trivalent Ce at the Fermi level, which can make an insulator a metal. A partly filled 4f shell has several states in r²SCAN, and a calculation can end in one that is up to 0.1 eV per atom above the lowest.", "The gap in r²SCAN+rVV10 is typically 20 to 30% too narrow, by our tests."], "caution": "The crystal's structure or ground state is in some doubt; see the notes after the results.", "structure": {"cell": {"a": 6.681, "b": 11.645, "c": 8.432, "beta": 105.25}, "sites": [["Cs", "4g", 0, 0.1658, 0], ["Ce", "2c", 0, 0, 0.5], ["Sc", "4h", 0, 0.3333, 0.5], ["S", "4i", 0.2888, 0, 0.3253], ["S", "8j", 0.23, 0.1728, 0.6737]], "relaxed_in": "r²SCAN+rVV10", "starting_structure": "a calculated one from the Alexandria database"}, "values": {"filled_shells": {"Cs 5p": {"electrons_per_atom": 6.0, "centre_eV": -7.78, "lower_mark_eV": -8.3, "upper_mark_eV": -7.4}, "Ce 5d": {"electrons_per_atom": 2.2, "centre_eV": null, "lower_mark_eV": null, "upper_mark_eV": -1.1}, "Ce 4f": {"electrons_per_atom": 1.0, "centre_eV": -0.58, "lower_mark_eV": -1.7, "upper_mark_eV": -0.2}, "Sc 3d": {"electrons_per_atom": 1.6, "centre_eV": null, "lower_mark_eV": null, "upper_mark_eV": -0.8}, "S 3p": {"electrons_per_atom": 4.8, "centre_eV": -1.42, "lower_mark_eV": -2.6, "upper_mark_eV": -0.4}}, "shares_within_0.3_eV_of_the_valence_band_top_percent": {"S 3p": 85, "Ce 4f": 10, "Sc 3d": 1, "Ce 5d": 1, "the rest": 3}, "shares_within_0.3_eV_of_the_conduction_band_bottom_percent": {"Ce 4f": 95, "S 3p": 2, "Sc 3d": 2, "the rest": 1}, "shares_of_the_highest_filled_state_percent": {"S 3p": 78, "Ce 4f": 20, "the rest": 1}, "shares_of_the_lowest_empty_state_percent": {"Ce 4f": 98, "Sc 3d": 1}}, "ground_state": {"method": "r²SCAN+rVV10", "program": "our DFT code", "energy_above_hull_meV_per_atom": 10, "magnetic_order": "none"}, "notes_on_the_results": {"notes": ["Part of Ce 5d lies far down, among the s bands, which pull its lower mark down to −11.3 eV, and can pull its centre too, which comes out at −3.28 eV, so neither is given as a value.", "Part of Sc 3d lies far down, among the s bands, which pull its lower mark down to −8.1 eV, and can pull its centre too, which comes out at −1.96 eV, so neither is given as a value.", "The highest energy at which Cs 5p holds most of the states is −7.32 eV, and the next band begins 4.10 eV above that.", "The remaining notes are on the crystal's structure and ground state.", "Its Ce comes out tetravalent, with no moment, which is doubtful in a compound without N, O, F or Cl: in our tests Ce was trivalent in all 30 such compounds that had a gap and a measured structure, though most of their formulas ask for that. So the real crystal, if it exists, may have moments on Ce, and then a narrower gap or none, whatever the method's usual error."]}, "run_times": {"this_property": ["Our DFT code, r²SCAN+rVV10 single point with density of states (11 atoms, 75 k-points, 700-point k-mesh for the density of states): 67 s on 16 vCPUs (Intel Xeon)."]}}